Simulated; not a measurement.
{"property": "XPS core-level shifts at a defect", "host": "β-Si₃N₄", "formula": "Si3N4", "space_group": "P6_3/m", "defect": "Hf on a site of Si next to an interstitial O", "symbol": "Hf_Si–O_i(-2)", "charge": -2, "series": ["Core-level shifts of Hf in β-Si₃N₄", "Core-level shifts of O in β-Si₃N₄", "Core-level shifts of the host's atoms around a guest on a site of Si next to an interstitial O in β-Si₃N₄"], "method": "Every value is calculated by DFT, and not measured, in the plane-wave PAW program VASP 6.6.1. The cell has 168 sites, on a lattice from r²SCAN in our DFT code, with one mean-value k-point, a cutoff of 410 eV and the PAW files Hf_sv_GW, N, O and Si_GW. The start is the lowest state of this charge in an earlier search of many sites, shapes and spins, in r²SCAN and HSE06. Its relaxation is in the meta-GGA r²SCAN, as a closed shell. That state's bonds, charges and core levels are used to choose at most three atoms, within 5.5 Å of the defect. On that structure, r²SCAN, the screened hybrid HSE06 and the GGA PBEsol give each one's binding energy as the difference of two total energies (ΔSCF), without and with a whole core hole. Its electron leaves the cell, the valence electrons relax, and the atoms and the other core electrons are held. The hole has no spin, and there is no spin–orbit coupling. Such an energy holds a constant of the PAW file, so only its shift is given, from a reference in the same supercell. Our own code aligns each cell with the perfect one by its far atoms' core levels, and takes out the potential of a charged defect's images, as Kumagai and Oba's point charges (Phys. Rev. B 89, 195205) in the crystal's calculated static permittivity. Bader charges are from critic2, with the smooth valence density summed in the whole density's basins, so they can differ from all-electron ones. The warm-ups start from neutral atoms' density, which in a charged cell draws a harmless warning from VASP's mixer (BRMIX).", "definitions": "A positive shift is to a higher binding energy. It's that between two peaks of one sample, with one Fermi level, in the limit of few defects. A defect that moves the Fermi level also moves all the peaks together, which isn't counted. A charged defect's own potential is counted, with no screening by free carriers or by a nearby defect of the other sign. The initial-state part is from the Kohn–Sham core level in the ground state, and the screening part is the rest, which is negative where the electrons screen the hole better than at the reference. The final state is the one that an SCF with a closed shell reached, and there are no satellites, widths or intensities. Few atoms lie beside a dilute defect, so a shift doesn't show that its peak could be seen. A small v is a vacancy.", "lab_check": "This method missed its lab check, whose mark was a mean miss of 25%. On 36 shifts of a host's atom with one or two known bonds changed, r²SCAN's mean miss was 0.63 eV, or 56% of the measured shifts' mean size (59% in HSE06 and 52% in PBEsol). Of the 34 that were measured at 0.3 eV or more, it gave 33 the right sign and 1 almost no shift, but it gave the smaller shift of Si–H in silicon the wrong sign. All are lines of O, C, Si, Ge or As, so no metal's line was checked, and none was measured at a lone defect in a bulk crystal. They are of the same bond at a surface, at an interface or in a film, where its strain, screening and charge differ. Our shift was too large in 13 of the 14 where our defect was charged (mostly O–H), and too small in 15 of the 22 where it was neutral. On 6 shifts between two forms of a guest, mostly in heavily doped or implanted samples, r²SCAN's mean miss was 2.55 eV (89%), with every sign right. Most of that miss is from two shifts in SiO₂ between forms of opposite charge, which it made about 2.5 times too large.", "known_error": "In our tests in r²SCAN, a cell about twice as large moved 35 shifts at 16 charged defects by a mean 0.02 eV (1.5% of their mean size) and at most 0.08, and 12 shifts at 6 neutral ones by a mean 0.04 eV (6%) and at most 0.15, at a deep defect in silicon. A cutoff of 600 eV with harder PAW files for the light elements moved 20 shifts by a mean 0.01 eV (0.7%). Like atoms' core levels in the perfect cells differ by up to 0.04 eV, and mostly by under 0.01, so a shift of under 0.1 eV means little. Searching 61 defects again, with three times the random moves, found a lower state at 7 of their 183 stable charges (4%).", "notes": ["In our tests on a few gas molecules, this PAW file for Hf, with its frozen core, made Hf 4f shifts from the HfO₂ molecule's line about 0.3 eV (19%) larger than all-electron ΔSCF's in PySCF."], "lines": [{"line": "Hf 4f", "atom": "Hf1", "which": "the defect's own Hf", "neighbours_in_r²SCAN": "5 N at 2.00 to 2.95 Å and 1 O at 2.05 Å", "Bader_charge_in_r²SCAN_e": 2.37, "against": "the line of Hf_Si(0) in the same crystal", "shift_eV": {"r²SCAN": -1.04, "HSE06": -1.04, "PBEsol": -1.04}, "agreement_between_methods": "The three methods agree on the sign. They span 0.00 eV, or 0% of their mean size.", "parts_in_r²SCAN_eV": {"initial_state": -1.04, "screening": 0.0}, "alignment_and_images_included_in_r²SCAN_eV": -0.8, "reference_sites_in_r²SCAN": [{"neighbours": "5 N at 1.98 to 2.85 Å", "Bader_charge_e": 2.3}]}, {"line": "O 1s", "atom": "O2", "which": "the defect's own O", "neighbours_in_r²SCAN": "1 Si at 1.63 Å and 1 Hf at 2.05 Å", "Bader_charge_in_r²SCAN_e": -1.51, "against": "the line of O_N(+1) in the same crystal", "shift_eV": {"r²SCAN": -5.38, "HSE06": -5.4, "PBEsol": -5.16}, "agreement_between_methods": "The three methods agree on the sign. They span 0.24 eV, or 5% of their mean size.", "parts_in_r²SCAN_eV": {"initial_state": -5.2, "screening": -0.18}, "alignment_and_images_included_in_r²SCAN_eV": -1.16, "reference_sites_in_r²SCAN": [{"neighbours": "3 Si at 1.80 Å", "Bader_charge_e": -1.69}]}, {"line": "N 1s", "atom": "N6", "which": "the N whose bonds the defect changes most, or one of several such, which is on or near a site of its own, 2.0 Å from the nearest part of the defect", "neighbours_in_r²SCAN": "2 Si at 1.70 Å and 1 Hf at 2.03 Å", "Bader_charge_in_r²SCAN_e": -2.13, "against": "the line of N on the same kind of site in the perfect crystal", "shift_eV": {"r²SCAN": -1.95, "HSE06": -1.92, "PBEsol": -1.86}, "shift_from_the_mean_line_of_all_its_sites_eV": {"r²SCAN": -1.85, "HSE06": -1.82, "PBEsol": -1.76}, "agreement_between_methods": "The three methods agree on the sign. They span 0.09 eV, or 5% of their mean size.", "parts_in_r²SCAN_eV": {"initial_state": -1.77, "screening": -0.18}, "alignment_and_images_included_in_r²SCAN_eV": -0.71, "reference_sites_in_r²SCAN": [{"is_this_atom's": true, "share": 0.75, "neighbours": "3 Si at 1.73 to 1.74 Å", "Bader_charge_e": -2.31, "shift_from_the_mean_eV": 0.1}, {"share": 0.25, "neighbours": "3 Si at 1.73 Å", "Bader_charge_e": -2.31, "shift_from_the_mean_eV": -0.3}]}], "structure_in_r²SCAN": {"shape": "One Hf lies 0.47 Å from a 4-fold site of Si, with 5 N at 2.00 to 2.95 Å and 1 O at 2.05 Å. One O lies between the sites, with 1 Si at 1.63 Å and 1 Hf at 2.05 Å. Those two atoms are 2.05 Å apart. Of the host's other atoms, these have drawn apart: Si–N from 1.73 to 2.75 Å.", "largest_force_eV_per_Å": 0.03, "triplet_above_the_closed_shell_at_this_structure_and_k_point_eV": 4.57, "nearest_and_most_shifted_atoms": {"columns": "atom, x, y and z (Å from the defect's middle), Bader charge (e), and initial-state shift (eV; Hf 4f, N 1s, O 1s and Si 2p) from its own site in the perfect crystal, or for one of the defect's own atoms from its reference", "rows": ["Hf1 0.975 -0.321 0.000 +2.37 -1.04", "O2 -0.975 0.321 0.000 -1.51 -5.20", "Si3 -2.388 -0.487 -0.001 +3.10 -1.20", "N4 1.441 0.543 1.746 -2.14 -1.67", "N5 1.440 0.543 -1.747 -2.14 -1.66", "N6 -0.057 -2.065 0.000 -2.13 -1.77", "N7 2.720 -1.642 0.000 -2.18 -1.63", "N8 -3.505 0.835 -0.002 -2.31 -1.03", "N9 0.424 2.575 0.000 -2.29 -0.52", "N10 -2.347 -1.415 1.481 -2.31 -1.12", "N11 -2.346 -1.415 -1.483 -2.31 -1.12", "Si12 -1.231 3.173 -0.002 +3.08 -0.53", "Si13 1.216 2.209 -1.537 +3.08 -0.88", "Si14 1.217 2.209 1.538 +3.08 -0.88", "Si15 -0.838 -2.265 1.496 +3.08 -1.04", "Si16 -0.839 -2.265 -1.497 +3.08 -1.04", "N17 -4.883 -1.651 0.008 -2.21 -2.81", "Si18 -6.148 -0.614 0.013 +3.07 -1.54", "Si19 -5.044 -3.279 -0.001 +3.07 -1.56"]}, "references": {"Hf_Si(0)": "One Hf lies on a 4-fold site of Si, with 5 N at 1.98 to 2.85 Å.", "O_N(+1)": "One O lies on a 3-fold site of N, with 3 Si at 1.80 Å. The site of N that holds O is of kind 2 of 2, which has 3 Si at 1.73 Å in the perfect crystal."}, "primitive_cell_Å": ["0.0000 0.0000 -2.9061", "3.8027 -6.5865 0.0000", "-7.6055 0.0000 0.0000"], "supercell_matrix": [[0, 2, 1], [0, 1, -1], [-4, -1, 0]], "nearest_image_Å": 13.2}, "run_times": ["r²SCAN relaxation in VASP, with core levels and a triplet's single point, 3 runs (168 to 169 atoms): 580 to 621 s each on 16 vCPUs (AMD EPYC).", "r²SCAN relaxation of the perfect cell in VASP, with core levels and Bader charges (168 atoms): 447 s on 16 vCPUs (AMD EPYC).", "r²SCAN single point in VASP, and its Bader charges in critic2, 4 runs (168 to 169 atoms): 260 to 311 s each on 16 vCPUs (AMD EPYC).", "r²SCAN single points without a core hole and with each, in VASP, from a semilocal warm-up, 4 runs (168 to 169 atoms): 317 to 1,002 s each on 16 vCPUs (AMD EPYC).", "HSE06 single point without a core hole, in VASP, from a semilocal warm-up, 4 runs (168 to 169 atoms): 684 to 1,294 s each on 16 vCPUs (AMD EPYC, Intel Xeon).", "HSE06 single point with a core hole, in VASP, from a semilocal warm-up, 7 runs (168 to 169 atoms): 758 to 1,246 s each on 16 vCPUs (AMD EPYC, Intel Xeon).", "PBEsol single points without a core hole and with each, in VASP, from a semilocal warm-up, 4 runs (168 to 169 atoms): 159 to 563 s each on 16 vCPUs (AMD EPYC, Intel Xeon).", "PBEsol single point without a core hole, in VASP, from a semilocal warm-up (168 atoms): 168 s on 16 vCPUs (AMD EPYC)."]}